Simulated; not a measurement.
{"formula": "In2O3", "space_group": "Ia-3", "property": "the cohesive energy", "method": {"name": "diffusion Monte Carlo on cohesion, starting from the crystal as relaxed in r²SCAN", "program": "QMCPACK 4.4.0; Quantum ESPRESSO 7.5", "as_run": ["QMCPACK calculated the energy by diffusion Monte Carlo, with the nodes of LDA's orbitals, for the structure that r²SCAN relaxed, and moved no atom."], "by_quantity": ["cohesive energy: diffusion Monte Carlo"], "in_general": "Fixed-node diffusion Monte Carlo on LDA's orbitals with ccECP pseudopotentials, extrapolated from two supercells and two time steps, without vibrations or spin–orbit coupling. In our tests this set-up missed twelve simple crystals' measurements without zero-point energy (Goldzak et al., 2022) by 0.05 eV per atom on average and 0.12 at most. r²SCAN's average was 0.06. This set-up missed some compounds of Ti or later groups' metals by up to 0.8. Quantum ESPRESSO gives the crystal's orbitals and size corrections, and QMCPACK its energy. The free atoms are QMCPACK's on PySCF's orbitals, or PySCF's alone for H, Li, Be, Na and Mg. Our own scripts extrapolate the energies.", "caveats": ["In our tests, compounds of Ga, Ge, In, Sn, Pb and Bi, whose pseudopotentials have the outer d shell in the core, were bound from 0.5 eV too strongly to 1.2 too weakly for each such atom, so the cohesive energy of In₂O₃ may be off by up to 0.48 eV per atom, beyond its error.", "Spin–orbit coupling, which is left out, lowers the free atoms by about 0.08 eV per atom, by measured or calculated levels, so the cohesive energy of In₂O₃ is too high by up to about that much, here and in a functional alike.", "The error is that of the walks' statistics and of the extrapolation from two supercells to an endless crystal, with an allowance for the fixed nodes and the pseudopotentials. That allowance, 0.06 eV per atom, mostly cancels between two forms of one formula. But a run scatters by about 0.02, or about its statistical error where that is larger, and such scatter doesn't cancel."]}, "notes": ["QMCPACK calculated the energy by diffusion Monte Carlo, with the nodes of LDA's orbitals, for the structure that r²SCAN relaxed, and moved no atom.", "The error is that of the walks' statistics and of the extrapolation from two supercells to an endless crystal, with an allowance for the fixed nodes and the pseudopotentials. That allowance, 0.06 eV per atom, mostly cancels between two forms of one formula. But a run scatters by about 0.02, or about its statistical error where that is larger, and such scatter doesn't cancel. The statistical error is a chosen aim, which longer walks would lower."], "caution": "Some of these results are doubtful; see the notes after them.", "values": {"cohesive_energy_by_diffusion_Monte_Carlo_in_eV_per_atom": 4.55, "correction_by_diffusion_Monte_Carlo_to_the_cohesive_energy_in_eV_per_atom": null}, "structure": {"cell": {"a": 10.158}, "sites": [["In", "8a", 0, 0, 0], ["In", "24d", 0.2839, 0, 0.25], ["O", "48e", 0.0954, 0.1401, 0.6321]], "relaxed_in": "r²SCAN", "starting_structure": "a measured one from the Crystallography Open Database"}, "notes_on_the_results": {"notes": ["Cohesive energy by diffusion Monte Carlo: 4.55 ± 0.08 eV per atom, from free atoms with the same pseudopotentials, without zero-point motion.", "r²SCAN itself gives 4.51 eV per atom. The difference, 0.04, doesn't count as a correction, since this set-up may have a larger error for such a compound.", "The walks were in supercells of 40 and 120 atoms at a time step of 0.025 Ha⁻¹, and in the smaller at 0.05 too. Their cohesive energies were first corrected in LDA, by −0.005 and −0.001 eV per atom for their k-points, and by −0.156 and −0.052 for their size, after Kwee, Zhang and Krakauer (2008). The extrapolation to an endless crystal then changes the larger's by +0.029, and that to no time step by −0.098. The walks' statistics alone give an error of 0.023. In our tests, compounds of Ga, Ge, In, Sn, Pb and Bi, whose pseudopotentials have the outer d shell in the core, were bound from 0.5 eV too strongly to 1.2 too weakly for each such atom, so the cohesive energy of In₂O₃ may be off by up to 0.48 eV per atom, beyond its error. Spin–orbit coupling, which is left out, lowers the free atoms by about 0.08 eV per atom, by measured or calculated levels, so the cohesive energy of In₂O₃ is too high by up to about that much, here and in a functional alike."], "on_the_method": {"uncertainty_of_the_calculation": {"cohesive energy": "0.08 eV per atom"}}}, "run_times": {"this_calculation": ["Quantum ESPRESSO, LDA ground states without and with the KZK finite-size correction (40 atoms, 4×4×4 k-mesh, 420 Ry cutoff): 23 min on 32 vCPUs (AMD EPYC)."]}}